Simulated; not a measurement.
{"formula": "MgHgO2", "space_group": "R-3m", "property": "point defect", "of": {"defect": "interstitial H"}, "method": {"name": "r²SCAN supercell at one k-point, searched from several starting structures in PBEsol, corrected for its size, and set against HSE06's band edges", "program": "VASP 6.6.1, with our DFT code for the band edges and the permittivity, and pydefect 0.10.1 for the correction", "known_error": "This sort of defect wasn't checked systematically, but donors' levels deeper than 0.1 eV were 0.4 eV from measured ones on average, and anion vacancies' 0.6 eV; formation energies were 0.5 eV off for Schottky and Frenkel pairs, nearly all in halides, and a like calculation of neutral oxygen vacancies was 0.8 eV off."}, "notes": ["Charges from +1 to −1 were calculated, in a supercell of 64 atoms whose images lie 9.5 Å apart. There, at one mean-value k-point, away from Γ, VASP relaxed ten defect structures with PBEsol, and then, with r²SCAN, the best at each charge that the defect held. A relaxation stops, often at its first step in the second functional, once it is predicted to gain under 4 meV more in the first or 8 meV in the second, and that gain is counted. One that runs out of steps may have up to 50 meV left. The size correction (after Kumagai and Oba) uses a static permittivity of 7.3 to 9.9 by axis.", "Only its likeliest places were calculated, so a lower one may have been missed. Only the nearest neighbours are listed, so longer bonds may be left out. HSE06 often makes so wide a gap too narrow, by a few tenths of an eV or, in the widest, by over 2 eV, so levels may lie further from one edge or both than is given, and one just inside the true gap may be missed. The edges' error also passes into the formation energies of charged states, and of those with a shallow or localised carrier.", "The remaining notes are on the crystal's structure and ground state.", "The gap in r²SCAN is typically 20 to 30% too narrow, by our tests.", "With spin–orbit coupling a gap in r²SCAN is usually too narrow, so it needn't be nearer the real one than the gap without."], "caution": "Some of these results are doubtful; see the notes after them.", "values": {"host_band_gap_eV": 3.21, "stable_charges": [1, 0], "further_charges_may_be_stable": true, "transition_levels": [{"charges": "+1/0", "above_valence_band_eV": null, "below_conduction_band_eV": null}], "formation_energy_with_fermi_level_at_valence_band_top_eV": {"+1": -0.71, "0": null}, "formation_energy_with_fermi_level_in_mid_gap_eV": 0.89, "growth_for_these_energies": {"chemical_potentials_from_elements_at_0_K_eV": {"H": -1.3}, "in_equilibrium_with": ["elemental Hg", "solid MgO from the Materials Project", "solid Mg(OH)₂ from the Materials Project"]}, "unpaired_electrons": {"+1": 0, "0": 1}}, "structure": {"cell": {"a": 3.199, "c": 18.042}, "sites": [["Mg", "3a", 0, 0, 0], ["Hg", "3b", 0, 0, 0.5], ["O", "6c", 0, 0, 0.3905]], "relaxed_in": "r²SCAN", "starting_structure": "a calculated one, made by putting other elements into a structure from the Materials Project or the Crystallography Open Database and relaxing it with the learned potential PET-OMat"}, "ground_state": {"method": "r²SCAN", "program": "our DFT code", "energy_above_hull_meV_per_atom": 0, "magnetic_order": "none"}, "notes_on_the_results": {"notes": ["Aligned by the mean electrostatic potential, HSE06's valence-band top lies 0.79 eV below r²SCAN's, and its conduction-band bottom 0.02 eV above r²SCAN's, whose gap is 2.40 eV with the supercell's settings. These values leave out spin–orbit coupling, which narrows the ground state's gap by 0.13 eV. Unless it is said below, a deep level stays put while those edges move, so its depth changes by that edge's shift.", "It isn't known whether the defect can turn negative.", "At a charge of +1, it has 1 O at 1.01 Å. At a charge of 0 the defect has the localised electron. 30% of its orbital is on one Hg, with 36% in all on two O nearby. The Hg's 2 bonds to O, of 1.95 to 2.04 Å, lengthen by between 0.13 and 0.23 Å. The angle between those two bonds closes from 174° to 158°.", "By these energies the crystal can't form from O₂ at 1000 K and 1 bar (−1.10 eV for O), so the growth that needs the least of that gas is taken, whether or not it is the best. From H₂ gas at 1000 K and 1 bar, whatever else that would form, H⁺ costs −1.30 eV with the Fermi level at the valence-band top.", "The following capture's numbers are only for information, and aren't settled, since the energy of one of its two charges isn't. At a charge of 0 the defect can capture a hole from the valence-band top, which frees 2.30 eV. The atoms then move, by 4.3 amu^½ Å in mass-weighted distance, and give 0.73 eV to phonons, so the emission peaks at 1.57 eV. Of that relaxation, 0.15 eV is the correction for the cell's size, mostly for the ions' polarisation beyond it. The motion and its forces are only those within the cell. By the forces that set off that motion, the phonons' mean energy is 52 meV, and so the Huang–Rhys factor is 14. That makes the band 0.46 eV wide at half its height in the cold, and 0.53 eV at 300 K. The two states' parabolas cross 0.85 eV up, which is the classical barrier to capture without light. Any error in HSE06's gap passes into these energies.", "In r²SCAN the lowest state at a charge of −1 came from the proton's own structure, and lies 0.57 eV below the best from the other starting structures. From +1 to that state the H stays bonded to O, and one Hg–O bond lengthens from 2.04 to 2.44 Å.", "These further numbers aren't settled. A state at a charge of −1 isn't counted, since this method can't put a further, loosely held electron on the same footing as the trapped first one. If it is counted, then by r²SCAN's own states, at +1, 0 and −1, without the trapped one, (0/−1) lies 0.10 eV below the conduction-band bottom.", "At a charge of 0 the electron is loosely trapped. In our tests such ones came out up to 1.1 eV deeper than in HSE06, so that charge's energy and levels aren't settled.", "These numbers aren't settled, and are only for information. With the Fermi level at the valence-band top, the formation energy came out at 1.59 eV at a charge of 0. A localised carrier's energy is from an orbital of the distorted cell without it, and moves with its band edge from r²SCAN to HSE06. Counted from the valence-band top, the runs put the level (+1/0) at 2.30 eV.", "Steam and hydrogen's other gaseous compounds are counted only as solids at 0 K, so in a crystal that hydrogen reduces easily the true formation energy is higher. With the Fermi level less than 0.71 eV above the valence-band top its energy is below zero, so it would form until it had pushed the Fermi level back."]}, "run_times": {"this_property": ["Our DFT code, r²SCAN single point (4 atoms, 196 k-points): 3 s on 4 vCPUs (AMD EPYC 9R45).", "Our DFT code, HSE06 single point with band energies (4 atoms, 196 k-points, bands at 3 k-points): 15 s on 16 vCPUs (Intel Xeon).", "Our DFT code, r²SCAN single point with band energies (4 atoms, 432 k-points, bands at 4 k-points): 4 s on 4 vCPUs (Intel Xeon 6975P-C).", "Our DFT code, r²SCAN DFPT Γ-point phonons, permittivity and Born charges with their ground state (4 atoms, 338 k-points, further k-points of its own for the field's response): 25 s on 4 vCPUs (Intel Xeon 6975P-C).", "pydefect, finite-size charge corrections, 17 runs: 3 to 4 s each on 4 vCPUs (AMD EPYC), summing to 52 s.", "Its runs, timed or not, include those on the perfect crystal, and any on an element, but not those behind its hull of competing phases."]}}